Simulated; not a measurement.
{"formula": "Mg8Pd2Au", "space_group": "Immm", "property": "Bader charges", "method": {"name": "r²SCAN, with Bader's analysis of the density", "program": "our DFT code", "known_error": "In our tests on over 100 crystals, our DFT code's and VASP's mean charges of an element differed by 0.01 e in the median, and by about 0.3 e at most, in perchlorates, where our DFT code's match a calculation with all the electrons."}, "notes": ["Sites are numbered by element in the order of the structure's list, and are given only where an element's atoms differ by 0.05 e or more.", "A Bader charge is not an oxidation state: in a salt it's usually smaller, and in an alloy it also counts how the atoms share the space.", "Our own script averages the atoms' charges, and gives any maximum of the density on a bond between two like atoms of a non-metal or metalloid to those atoms.", "Electrons between the atoms, as in an electride, count as an atom's unless the density has a maximum there.", "The values leave out spin–orbit coupling."], "values": {"mean_charges_e": {"Mg": 1.45, "Pd": -3.86, "Au": -3.88}, "charges_of_unlike_sites_e": {"Mg1": 1.38, "Mg2": 1.46, "Mg3": 1.48}, "mean_basin_volumes_Å3": {"Mg": 7.4, "Pd": 48.4, "Au": 50.5}}, "structure": {"cell": {"a": 4.45, "b": 7.346, "c": 12.616}, "sites": [["Mg", "4g", 0, 0.3098, 0], ["Mg", "4i", 0, 0, 0.1453], ["Mg", "8l", 0, 0.2176, 0.341], ["Pd", "4j", 0.5, 0, 0.3088], ["Au", "2b", 0, 0.5, 0.5]], "relaxed_in": "r²SCAN", "starting_structure": "a calculated one from the Alexandria database"}, "ground_state": {"method": "r²SCAN", "program": "our DFT code", "energy_above_hull_meV_per_atom": 32, "magnetic_order": "none"}, "run_times": {"this_property": ["Our DFT code, r²SCAN single point with Bader charges (11 atoms, 480 k-points): 10 s on 16 vCPUs (AMD EPYC)."]}}